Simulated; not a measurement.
{"formula": "Ag25Bi3O18", "space_group": "P-3", "property": "point defect", "of": {"defect": "interstitial H"}, "method": {"name": "DD-RSH-CAM supercell at one k-point, with the atoms held where r²SCAN left them after a search in PBEsol, and corrected for its size", "program": "VASP 6.6.1, with our DFT code for the band gap and the permittivities, and pydefect 0.10.1 for the correction"}, "notes": ["VASP then ran DD-RSH-CAM on three of the defect's structures and on the perfect cell, with the atoms held. Those are the states that were stable in r²SCAN or might become so, and the hybrid hasn't tested any other charge. The valence-band top is the perfect cell's highest level, moved by r²SCAN's step from its k-point to the true top, and the gap of 1.3 eV is DD-RSH-CAM's by our DFT code. These values leave out spin–orbit coupling, which hardly changes the ground state's gap. DD-RSH-CAM's share of exact exchange falls from 100% at short range to 11% at long range, which is the inverse of the crystal's electronic permittivity, and is half way between at 0.4 Å.", "Only its likeliest places were calculated, so a lower one may have been missed. Only the nearest neighbours are listed, so longer bonds may be left out.", "In our tests on nine oxides of Zn, Cd or main-group metals, DD-RSH-CAM's gap was always wider than the measured one, by 0.7 eV on average. So this gap may be too wide, and levels may lie nearer one edge or both than is given.", "The remaining notes are on the crystal's structure and ground state.", "r²SCAN puts Cu's and Ag's filled d levels too high, so such a compound's gap is typically 0.8 to 1.5 eV too narrow, and can close."], "caution": "Some of these results are doubtful; see the notes after them.", "structure": {"cell": {"a": 11.59, "c": 6.276}, "sites": [["Ag", "1a", 0, 0, 0], ["Ag", "3e", 0.5, 0, 0], ["Ag", "3f", 0.5, 0, 0.5], ["Ag", "6g", 0.0186, 0.2676, 0.1551], ["Ag", "6g", 0.0501, 0.7439, 0.3382], ["Ag", "6g", 0.234, 0.4831, 0.7465], ["Bi", "1b", 0, 0, 0.5], ["Bi", "2d", "1/3", "2/3", 0.2315], ["O", "6g", 0.0756, 0.1715, 0.7032], ["O", "6g", 0.1564, 0.4646, 0.0556], ["O", "6g", 0.1835, 0.6742, 0.4451]], "relaxed_in": "r²SCAN", "starting_structure": "a measured one from the Crystallography Open Database"}, "values": {"host_band_gap_eV": 1.32, "stable_charges": null, "transition_levels": [{"charges": "+1/-1", "above_valence_band_eV": null, "below_conduction_band_eV": null}]}, "ground_state": {"method": "r²SCAN", "program": "our DFT code", "energy_above_hull_meV_per_atom": 0, "magnetic_order": "none"}, "notes_on_the_results": {"notes": ["Those differ slightly, which adds to the error of any difference between the runs, and can by itself fail a check.", "Charges from +1 to −1 were calculated, in a supercell of 92 atoms whose images lie 11.6 Å apart. There, at one mean-value k-point, away from Γ, VASP relaxed 13 defect structures with PBEsol, and then, with r²SCAN, the best at each charge that the defect held. A relaxation stops, often at its first step in the second functional, once it is predicted to gain under 4 meV more in the first or 8 meV in the second, and that gain is counted. One that runs out of steps may have up to 50 meV left. The size correction (after Kumagai and Oba) uses a static permittivity taken as 14.0 to 14.9 by axis. In our DFT code's perturbation theory with r²SCAN a polar vibration is too near zero in frequency to fix the permittivity, and that vibration is taken as real and very soft. That functional gives this crystal a direct gap of only 0.43 eV, so the permittivity is a rough one, from a coarse k-mesh that avoids the points of high symmetry.", "As the Fermi level rises through the gap, the defect's charge seems to go from +1 to −1. (+1/−1) isn't settled: at a charge of 0, not every starting structure settled in the search for a distortion that traps its electron. Whatever that state's energy, the charges +1 and −1 cross 1.27 eV above the valence-band top and 0.05 eV below the conduction-band bottom, so the donor level is at least that deep. The charge of −1 may not be stable at all, since the state at a charge of 0 may lie lower.", "Counting from the valence-band top, the study from r²SCAN's energies, in HSE06's gap of 1.1 eV, has (+1/−1) unsettled at 0.99 eV.", "At a charge of +1, it has 1 O at 0.98 Å, and 2 Ag atoms have moved 1.1 to 1.3 Å away from it. At a charge of −1, it has 1 O at 0.98 Å, and 2 Ag atoms have moved 1.0 to 1.3 Å away from it.", "Not every starting structure settled in the search for a distortion that traps an electron at a charge of +1, so a lower state at a charge of 0 may have been missed. In r²SCAN the lowest state at a charge of −1 came from the proton's own structure, and lies 1.69 eV below the best from the other starting structures. From +1 to that state the H stays bonded to O, and the highest filled orbital then has its largest share, 9%, on one Bi.", "The remaining notes are on the crystal's structure and ground state.", "The ground state's band edges weren't searched for again with spin–orbit coupling, so its gap with that may be too wide."], "on_the_method": {"known_error": "This sort of defect wasn't checked systematically, but donors' levels deeper than 0.1 eV were 0.4 eV from measured ones on average, and anion vacancies' 0.2 eV."}}, "run_times": {"this_property": ["Our DFT code, r²SCAN DFPT permittivity and Born charges with their ground state (46 atoms, 72 k-points, further k-points of its own for the field's response): 13 min on 16 vCPUs (Intel Xeon).", "Our DFT code, RPA@r²SCAN dielectric matrix at one q-point with its ground state (46 atoms, 2 k-points, 3,046 empty bands, 100 eV screening cutoff): 4.0 min on 16 vCPUs (AMD EPYC).", "Our DFT code, DD-RSH-CAM single point (46 atoms, 9 k-points): 3.8 min on 16 vCPUs (AMD EPYC).", "Our DFT code, DD-RSH-CAM's screened stand-in single point with band energies (46 atoms, 9 k-points, bands at 1 k-point): 4.7 min on 32 vCPUs (Intel Xeon).", "Our DFT code, r²SCAN single point (46 atoms, 16 k-points): 36 s on 4 vCPUs (Intel Xeon 6975P-C).", "Our DFT code, HSE06 single point with band energies (46 atoms, 9 k-points, bands at 1 k-point): 2.6 min on 32 vCPUs (AMD EPYC).", "Our DFT code, r²SCAN single point with band energies (46 atoms, 36 k-points, bands at 4 k-points): 46 s on 4 vCPUs (AMD EPYC 9R45).", "Our DFT code, r²SCAN DFPT permittivity and Born charges with their ground state (46 atoms, 16 k-points): 35 min on 16 vCPUs (AMD EPYC).", "Our DFT code, r²SCAN DFPT Γ-point phonons with their ground state (46 atoms, 16 k-points): 11 h on 16 vCPUs (AMD EPYC).", "pydefect, finite-size charge corrections, 17 runs: 2 to 3 s each on 4 vCPUs (AMD EPYC), summing to 40 s.", "Its runs, timed or not, include those on the perfect crystal, and the semilocal search for the defect's structures."]}}